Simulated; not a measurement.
{"formula": "ScAg", "space_group": "Pm-3m", "property": "relaxed structure and ground state", "method": {"name": "r²SCAN", "program": "ABINIT 10.8.3", "in_general": "The crystal is relaxed with density functional theory in ABINIT, a plane-wave PAW code, using r²SCAN, a meta-GGA functional, with spin. DFT starts from a learned potential's guess (PET-MAD or PET-OMat) where that lies near the starting structure, and from the starting structure too where the guess goes far. A few collinear magnetic orders are tried wherever a moment survives, and the relaxation keeps the starting symmetry unless such an order lowers it. All this is at 0 K, for perfectly ordered crystals, without zero-point energy, spin–orbit coupling, a Hubbard U or long-range dispersion forces. ABINIT's PAW files are the JTH set, which was made with PBE."}, "values": {"volume_Å3_per_atom": 19.92, "density_g_per_cm3": 6.37, "formation_energy_eV_per_atom": -0.274, "band_gap_eV": 0.0, "magnetic_order": "none"}, "structure": {"cell": {"a": 3.415}, "sites": [["Sc", "1a", 0, 0, 0], ["Ag", "1b", 0.5, 0.5, 0.5]], "relaxed_in": "r²SCAN", "starting_structure": "a measured one from the Crystallography Open Database", "before_relaxation": {"space_group": "Pm-3m", "cell": {"a": 3.412}, "sites": [["Sc", "1a", 0, 0, 0], ["Ag", "1b", 0.5, 0.5, 0.5]]}}, "measured": ["Measured at an unlisted temperature: a = 3.412 Å (Transactions of the Metallurgical Society of AIME 224, 1082, 1962; COD 1509537). The relaxed volume is 0.3% larger."], "notes_on_the_results": {"notes": ["Relaxed ScAg: space group Pm-3m, 2 atoms in the primitive cell, 19.92 Å³ per atom, 6.37 g/cm³", "Neighbours: Sc has 8 Ag at 2.96 Å and 6 Sc at 3.42 Å. Ag has 8 Sc at 2.96 Å and 6 Ag at 3.42 Å.", "Formation energy: −0.274 eV per atom, from hcp Sc (space group P6_3/mmc, ferromagnetic in r²SCAN, unlike the real metal; the moments lower it by about 40 meV per atom) and fcc Ag (space group Fm-3m).", "Magnetism: no moments. No lower state came from starting with parallel spins.", "Band gap (r²SCAN): none, so it is a metal. The density of states at the Fermi level, averaged over about 0.1 eV, is 0.68 per eV per atom."]}, "run_times": {"this_calculation": ["ABINIT, r²SCAN single point, 3 runs (2 atoms, light settings): from 24 s (11×11×11 k-mesh) to 44 s (11×11×11 k-mesh, spin-polarised) on 16 vCPUs, summing to 1.7 min.", "The learned potential PET-OMat, finite-difference Hessian to precondition DFT's relaxation, 2 runs (2 atoms): 8 to 14 s each on 4 vCPUs.", "ABINIT, r²SCAN relaxation, 2 runs (2 atoms, 2 steps): 47 s (1,372 k-points) and 53 s (2,916 k-points) on 16 vCPUs.", "ABINIT, r²SCAN single point with band energies (2 atoms, 1,024 k-points, bands at 118 k-points): 31 s on 16 vCPUs (AMD EPYC).", "Together these used 64 vCPU-minutes."]}}